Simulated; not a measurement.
{"formula": "SrGa2SiO6", "space_group": "C2/c", "property": "phonon spectrum", "method": {"name": "harmonic phonons by finite displacements in r²SCAN", "program": "Our DFT code for the forces and phonopy 4.13 for the interpolation, with our own scripts for the force constants and sums", "known_error": "In our tests of r²SCAN, 11 of 136 crystals with a measured structure had an imaginary mode, and in 7 crystals whose lowest mode was at 20i to 73i cm⁻¹, VASP's lay within 9 cm⁻¹ of it."}, "notes": ["The force constants are from frozen waves at 6 distinct wavevectors, on a superlattice that is at least 12 Å across.", "The LO–TO splitting is from Born charges and ε∞ found by perturbation theory in our DFT code with r²SCAN.", "The optical frequencies at Γ are without the shift of the longitudinal modes.", "The zone's boundary is listed only where a wave doubles the cell.", "The dispersion's lines are in the reciprocal axes of the conventional cell, and run from Γ up to the wave that doubles the primitive cell. A point with * is interpolated, which is least sure for the lowest branches, and can make a real mode imaginary. At ζ = 0 the longitudinal modes have their shift for that direction.", "A negative frequency is an imaginary one.", "Wavevectors q are in the reciprocal axes of the conventional cell.", "The remaining notes are on the crystal's structure and ground state.", "The gap in r²SCAN is typically 20 to 30% too narrow, by our tests."], "caution": "Some of these results are doubtful; see the notes after them.", "structure": {"cell": {"a": 10.844, "b": 9.171, "c": 6.293, "beta": 119.79}, "sites": [["Sr", "4e", 0, 0.1854, 0.25], ["Ga", "8f", 0.2015, 0.4411, 0.1553], ["Si", "4e", 0, 0.8126, 0.25], ["O", "8f", 0.0969, 0.2784, 0.9961], ["O", "8f", 0.1022, 0.0854, 0.691], ["O", "8f", 0.1717, 0.4245, 0.4202]], "relaxed_in": "r²SCAN", "starting_structure": "a calculated one from the Alexandria database"}, "values": {"has_imaginary_modes": true, "most_imaginary_frequency_cm-1": -36, "most_imaginary_at": "Γ", "highest_frequency_cm-1": 1105, "optical_frequencies_at_gamma_cm-1": [-36, 76, 84, 85, 100, 106, 125, 125, 138, 148, 152, 170, 182, 192, 214, 216, 218, 226, 240, 249, 251, 255, 259, 273, 297, 299, 306, 316, 325, 389, 394, 415, 418, 437, 446, 459, 459, 472, 493, 494, 507, 532, 592, 614, 644, 702, 706, 717, 718, 926, 946, 951, 953, 1001, 1010, 1047, 1054], "highest_longitudinal_frequency_at_gamma_cm-1": 1105, "frequencies_at_zone_boundary_cm-1": {"q = (1, 0, 0)": [-17, 58, 68, 79, 81, 81, 107, 110, 117, 121, 124, 144, 144, 156, 171, 172, 173, 177, 193, 225, 240, 243, 244, 256, 267, 277, 284, 294, 296, 321, 323, 323, 390, 411, 412, 428, 452, 460, 460, 462, 468, 493, 494, 507, 556, 584, 622, 625, 707, 718, 719, 730, 934, 944, 952, 966, 991, 1049, 1049, 1074], "q = (1, 0, 1/2)": [41, 41, 75, 75, 99, 99, 107, 107, 138, 138, 147, 147, 159, 159, 178, 178, 194, 194, 207, 207, 239, 239, 253, 253, 263, 263, 274, 274, 295, 295, 320, 320, 414, 414, 424, 424, 439, 439, 452, 452, 472, 472, 501, 501, 552, 552, 654, 654, 719, 719, 724, 724, 936, 936, 971, 971, 1010, 1010, 1054, 1054], "q = (1/2, 1/2, 1/2)": [47, 55, 70, 72, 80, 101, 112, 118, 132, 137, 148, 161, 164, 164, 173, 178, 186, 195, 205, 212, 217, 226, 250, 255, 262, 268, 279, 280, 292, 305, 311, 342, 403, 404, 422, 426, 435, 445, 453, 456, 466, 468, 494, 507, 553, 570, 643, 655, 717, 718, 721, 747, 929, 944, 952, 960, 996, 1026, 1057, 1072], "q = (1/2, 1/2, 0)": [49, 52, 70, 72, 83, 84, 87, 100, 108, 110, 124, 135, 152, 154, 170, 177, 178, 181, 214, 225, 238, 242, 251, 253, 267, 272, 280, 290, 302, 316, 319, 323, 395, 399, 418, 423, 442, 453, 466, 471, 475, 488, 499, 512, 541, 585, 620, 637, 713, 715, 717, 720, 934, 938, 954, 970, 1012, 1034, 1047, 1071], "q = (0, 0, 1/2)": [53, 53, 78, 78, 92, 92, 113, 113, 127, 127, 154, 154, 169, 169, 186, 186, 194, 194, 198, 198, 226, 226, 237, 237, 257, 257, 285, 285, 316, 316, 326, 326, 394, 394, 426, 426, 437, 437, 453, 453, 474, 474, 502, 502, 565, 565, 645, 645, 717, 717, 739, 739, 936, 936, 951, 951, 1013, 1013, 1070, 1070]}, "dispersion_cm-1": {"(ζ, 0, 0)": {"ζ = 0": [-36, 0, 0, 0, 84, 85, 100, 105, 106, 125, 125, 138, 148, 155, 170, 182, 192, 214, 216, 223, 236, 240, 249, 251, 259, 267, 273, 299, 306, 310, 316, 325, 394, 401, 415, 418, 446, 459, 459, 472, 483, 494, 506, 507, 532, 592, 616, 644, 702, 706, 717, 718, 926, 946, 951, 1001, 1010, 1011, 1047, 1080], "ζ = 1/2*": [46, 54, 58, 77, 83, 88, 93, 99, 113, 115, 123, 135, 144, 153, 157, 175, 182, 199, 207, 218, 238, 239, 252, 259, 272, 277, 278, 296, 301, 309, 316, 325, 392, 405, 416, 421, 451, 454, 467, 469, 483, 493, 494, 504, 543, 586, 621, 635, 705, 716, 717, 718, 935, 937, 952, 985, 1001, 1031, 1048, 1078], "ζ = 1": [-17, 58, 68, 79, 81, 81, 107, 110, 117, 121, 124, 144, 144, 156, 171, 172, 173, 177, 193, 225, 240, 243, 244, 256, 267, 277, 284, 294, 296, 321, 323, 323, 390, 411, 412, 428, 452, 460, 460, 462, 468, 493, 494, 507, 556, 584, 622, 625, 707, 718, 719, 730, 934, 944, 952, 966, 991, 1049, 1049, 1074]}, "(0, ζ, 0)": {"ζ = 0": [-36, 0, 0, 0, 76, 84, 85, 100, 106, 125, 138, 139, 148, 152, 170, 182, 199, 215, 216, 218, 226, 246, 249, 251, 255, 273, 274, 297, 299, 306, 325, 341, 389, 394, 415, 432, 437, 448, 459, 459, 472, 493, 507, 512, 537, 592, 614, 644, 706, 717, 718, 742, 926, 951, 952, 953, 1001, 1047, 1054, 1059], "ζ = 1/2*": [-10, 40, 55, 75, 82, 84, 91, 99, 105, 118, 118, 140, 149, 160, 164, 172, 191, 196, 211, 223, 238, 240, 246, 253, 264, 271, 285, 292, 302, 304, 321, 338, 390, 400, 415, 431, 440, 444, 463, 470, 473, 493, 501, 506, 544, 591, 614, 638, 707, 716, 718, 738, 929, 946, 952, 962, 997, 1047, 1053, 1064], "ζ = 1": [-17, 58, 68, 79, 81, 81, 107, 110, 117, 121, 124, 144, 144, 156, 171, 172, 173, 177, 193, 225, 240, 243, 244, 256, 267, 277, 284, 294, 296, 321, 323, 323, 390, 411, 412, 428, 452, 460, 460, 462, 468, 493, 494, 507, 556, 584, 622, 625, 707, 718, 719, 730, 934, 944, 952, 966, 991, 1049, 1049, 1074]}, "(0, 0, ζ)": {"ζ = 0": [-36, 0, 0, 0, 84, 85, 89, 100, 106, 125, 125, 138, 148, 152, 170, 182, 192, 214, 216, 221, 231, 240, 249, 251, 257, 259, 273, 299, 306, 316, 325, 338, 394, 398, 415, 418, 444, 446, 459, 459, 472, 494, 498, 507, 532, 592, 633, 644, 702, 706, 717, 772, 926, 946, 951, 957, 1001, 1010, 1047, 1105], "ζ = 1/4*": [40, 47, 51, 76, 81, 85, 98, 115, 121, 123, 136, 140, 147, 161, 163, 185, 190, 203, 212, 221, 230, 234, 238, 239, 261, 262, 285, 290, 309, 319, 324, 336, 390, 402, 411, 430, 438, 442, 454, 466, 466, 479, 495, 512, 542, 585, 638, 645, 709, 716, 718, 762, 929, 943, 951, 953, 1006, 1013, 1051, 1094], "ζ = 1/2": [53, 53, 78, 78, 92, 92, 113, 113, 127, 127, 154, 154, 169, 169, 186, 186, 194, 194, 198, 198, 226, 226, 237, 237, 257, 257, 285, 285, 316, 316, 326, 326, 394, 394, 426, 426, 437, 437, 453, 453, 474, 474, 502, 502, 565, 565, 645, 645, 717, 717, 739, 739, 936, 936, 951, 951, 1013, 1013, 1070, 1070]}}, "density_of_states": {"bin_width_cm-1": 100, "percent_of_modes": [11, 19, 18, 7, 17, 5, 3, 7, 0, 7, 6, 0], "percent_imaginary": 0.1}, "mean_frequency_cm-1": null, "zero_point_energy_meV_per_atom": null, "vibrational_entropy_J_per_K_mol_atoms": null, "isochoric_heat_capacity_J_per_K_mol_atoms": null}, "ground_state": {"method": "r²SCAN", "program": "our DFT code", "energy_above_hull_meV_per_atom": 60, "magnetic_order": "none"}, "notes_on_the_results": {"notes": ["There are imaginary modes at 2 of the 6 wavevectors that were calculated. The lowest calculated mode is 36i cm⁻¹ at Γ. It has 55% of its kinetic energy on Sr and 35% on O. Sr moves furthest. So the crystal would distort at 0 K, unless zero-point motion prevents it. Heat can make such a structure stable, which harmonic phonons can't show.", "The sums over the modes don't count as values, since they need every mode to be real. With every imaginary mode taken as a real one of the same size, the sums over the zone give a mean frequency of 410 cm⁻¹, a zero-point energy of 76.2 meV per atom, and at 298 K an entropy of 19.9 and a heat capacity of 17.9 J/(K·mol of atoms). The lowest gap in the spectrum runs from 342 to 386 cm⁻¹."]}, "run_times": {"this_property": ["Our DFT code, r²SCAN single point (20 atoms, 4×4×4 k-mesh): 18 s on 4 vCPUs (AMD EPYC).", "Our DFT code, r²SCAN single point, 141 runs: from 8 s (20 atoms, 4×4×4 k-mesh) to 30 s (40 atoms, 32 k-points) on 16 vCPUs, summing to 44 min.", "Our DFT code, r²SCAN DFPT permittivity and Born charges with their ground state (20 atoms, 36 k-points, further k-points of its own for the field's response): 19 s on 16 vCPUs (AMD EPYC).", "phonopy, phonon spectrum and thermal properties from given force constants (20 atoms): 7 s on 4 vCPUs (AMD EPYC).", "phonopy, phonon density of states from given force constants (20 atoms): 3 s on 4 vCPUs (AMD EPYC).", "phonopy, phonon dispersion from given force constants (20 atoms): 2 s on 4 vCPUs (AMD EPYC).", "Together these used 12 vCPU-hours."]}}